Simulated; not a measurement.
{"formula": "ZrFeCo", "space_group": "Imma", "property": "relaxed structure and formation energy", "method": {"name": "r²SCAN", "program": "dft", "known_error": "On magnetic metals in our tests, it missed measured formation enthalpies by 0.08 eV per atom and volumes by 2% on average. Its competing phases and elements may have used any of our builds. Put on one zero, their energies agreed within 0.13 meV per atom in nine of ten, but about one magnetic run in fifty ended in another state."}, "notes": ["A learned potential took the relaxation's first steps, and DFT finished it. No distortion of lower symmetry was looked for, except any that an order of spins or orbitals brings, so the crystal may be unstable against one.", "The hull is built from a list of measured and predicted phases of these elements, in the same method. Most of those were relaxed by a learned potential and then loosely by DFT, which in a few left the potential's cell as it was.", "In our tests the cohesive energies of 22 transition metals missed by 0.4 eV per atom on average, and a compound carries its elements' errors in proportion.", "The states at the Fermi level are averaged over about 0.1 eV.", "The formation energy is relative to ω-Zr (lower in r²SCAN than its usual form), ferromagnetic bcc Fe and ferromagnetic fcc Co (lower in r²SCAN than its usual form).", "Our list of phases has no other structure of this formula, so none was compared.", "The relaxed crystal is itself among the listed phases, one from the Materials Project.", "r²SCAN puts the magnetic metals Cr, Fe and Co too low in energy beside many of their compounds, so one that has been made can seem unstable, most of all where that element is among its competing phases. In our tests, the formation energies of CoSb, Co₂P, Zr₂Co, HfCo₂, FeGe, FeSi and Cr₃Si lay about 0.1 to 0.2 eV per atom above measured ones, but those of Pt's alloys with Cr or Fe (CrPt₃, FePt, FePt₃ and Fe₃Pt) lay about as far below.", "r²SCAN can give a metal moments that are too large, or that the real one lacks, and can choose the wrong order."], "structure": {"cell": {"a": 4.907, "b": 5.125, "c": 6.894}, "sites": [["Zr", "4e", 0, 0.25, 0.6227], ["Fe", "4c", 0.25, 0.25, 0.25], ["Co", "4a", 0, 0, 0]], "relaxed_in": "r²SCAN", "before_relaxation": {"source": "a calculated one from the Materials Project", "space_group": "Imma", "cell": {"a": 4.863, "b": 5.043, "c": 6.961}, "sites": [["Zr", "4e", 0, 0.25, 0.6212], ["Fe", "4c", 0.25, 0.25, 0.25], ["Co", "4a", 0, 0, 0]]}}, "values": {"formation_energy_eV_per_atom": -0.209, "energy_above_hull_meV_per_atom": 47, "cohesive_energy_eV_per_atom": 5.24, "band_gap_eV": 0.0, "states_at_fermi_level_per_eV_per_atom": 0.73, "unenhanced_sommerfeld_coefficient_mJ_per_K2_per_mol_of_atoms": 1.72, "density_g_per_cm3": 7.89, "volume_Å3_per_atom": 14.45, "magnetic_order": "ferrimagnetic", "kind_of_order_is_decided_in_this_method": true, "net_moment_μB_per_formula_unit": 2.8, "dimensions_of_bonding": 3, "is_polar": false, "nearest_neighbours_Å": {"Fe–Fe": 2.45, "Fe–Co": 2.47, "Zr–Fe": 2.85}, "neighbours": {"Zr": "6 Fe (2 at 2.85 and 4 at 2.97 Å), 6 Co (4 at 2.89 and 2 at 2.90 Å) and 4 Zr (2 at 3.02 and 2 at 3.07 Å)", "Fe": "2 Fe at 2.45 Å, 4 Co at 2.47 Å and 6 Zr (2 at 2.85 and 4 at 2.97 Å) [icosahedron]", "Co": "4 Fe at 2.47 Å, 2 Co at 2.56 Å and 6 Zr (4 at 2.89 and 2 at 2.90 Å) [icosahedron]"}, "lowest_mixture_of_other_formulas": [{"formula": "ZrCo", "space_group": "Pm-3m", "share_of_atoms": 0.444, "formation_energy_eV_per_atom": -0.318, "structure_is_from": "the Materials Project"}, {"formula": "ZrFe2", "space_group": "Fd-3m", "share_of_atoms": 0.333, "formation_energy_eV_per_atom": -0.199, "structure_is_from": "the Materials Project"}, {"formula": "FeCo", "space_group": "Pm-3m", "share_of_atoms": 0.222, "formation_energy_eV_per_atom": -0.219, "structure_is_from": "the Materials Project"}], "energy_above_that_mixture_meV_per_atom": 47}, "run_times": {"relaxation_and_ground_state": ["The learned potential PET-OMat, first guess at the structure, which DFT may not use (6 atoms): 7 s on 4 vCPUs (AMD EPYC).", "r²SCAN single point, 2 runs (6 atoms, spin-polarised): 21 s (5×5×5 k-mesh) and 33 s (7×7×7 k-mesh, light settings) on 4 vCPUs.", "r²SCAN relaxation, 2 runs (6 atoms, 8×8×8 k-mesh, spin-polarised, 6 steps): 12 to 14 s each on 16 vCPUs (AMD EPYC).", "r²SCAN single point, 14 runs: from 5 s (6 atoms, 7×7×7 k-mesh, light settings) to 3.5 min (12 atoms, 500 k-points, spin-polarised) on 4 vCPUs, summing to 13 min.", "r²SCAN single point (6 atoms, 7×7×7 k-mesh, spin-polarised, light settings): 14 s on 16 vCPUs (Intel Xeon 6975P-C).", "r²SCAN single point (6 atoms, 10×10×10 k-mesh, spin-polarised): 39 s on 4 vCPUs (AMD EPYC).", "r²SCAN relaxation (12 atoms, 240 k-points, spin-polarised, 6 steps): 56 s on 16 vCPUs (Intel Xeon).", "r²SCAN single point with band energies (6 atoms, 10×10×10 k-mesh, bands at 369 k-points, spin-polarised): 21 s on 16 vCPUs (AMD EPYC).", "Together these used 88 vCPU-minutes."]}}